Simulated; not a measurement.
{"formula": "Ag2CdSnSeS3", "space_group": "Cm", "property": "infrared spectrum", "method": {"name": "r²SCAN+rVV10, from the harmonic vibrations at Γ and the Born charges, with the response to a field in r²SCAN", "program": "dft", "known_error": "In our tests of r²SCAN on 200 measured infrared and Raman lines of 41 crystals, half of the frequencies were within 1.6% and nine in ten within 7%, soft ones worst, but no intensity was compared with a measurement."}, "notes": ["By symmetry, the optical modes are 12A′ + 9A″, seen in both Raman and infrared spectra.", "The lines are at their harmonic, transverse frequencies. Stability away from Γ wasn't calculated. Only some are described one by one, mostly the strongest. Intensities are areas, averaged over directions and for a mole of the formula as it's written. A relative one has the largest as 100. Brackets give the direction of the field that is absorbed. Only the main shares of the kinetic energy are given. A line with no motion named may still stretch bonds.", "The values leave out spin–orbit coupling.", "The remaining notes are on the crystal's structure and ground state.", "r²SCAN+rVV10 puts Cu's and Ag's filled d levels too high, so such a compound's gap is typically 0.6 to 1.1 eV too narrow, and can close."], "caution": "Some of these results are doubtful; see the notes after them.", "values": {"infrared_active_lines": 21, "strongest_line_cm-1": 323, "its_intensity_km_per_mol": 329, "total_intensity_km_per_mol": 1770, "highest_polar_longitudinal_frequency_cm-1": 353, "lines": [{"frequency_cm-1": 27, "symmetry": "A″ (∥ b)", "relative_intensity": 0, "raman_active": true, "kinetic_energy": "Ag 45%, Cd 29%"}, {"frequency_cm-1": 172, "symmetry": "A′ (⊥ b)", "relative_intensity": 34, "raman_active": true, "kinetic_energy": "Se 68%, Cd 22%"}, {"frequency_cm-1": 211, "symmetry": "A′ (⊥ b)", "relative_intensity": 67, "raman_active": true, "kinetic_energy": "S 69%", "motion": "stretches Ag–S"}, {"frequency_cm-1": 215, "symmetry": "A″ (∥ b)", "relative_intensity": 35, "raman_active": true, "kinetic_energy": "S 90%", "motion": "stretches Ag–S"}, {"frequency_cm-1": 249, "symmetry": "A″ (∥ b)", "relative_intensity": 45, "raman_active": true, "kinetic_energy": "S 86%"}, {"frequency_cm-1": 258, "symmetry": "A′ (⊥ b)", "relative_intensity": 69, "raman_active": true, "kinetic_energy": "S 82%"}, {"frequency_cm-1": 269, "symmetry": "A′ (⊥ b)", "relative_intensity": 16, "raman_active": true, "kinetic_energy": "S 96%"}, {"frequency_cm-1": 323, "symmetry": "A″ (∥ b)", "relative_intensity": 100, "raman_active": true, "kinetic_energy": "S 81%, Sn 18%", "motion": "stretches Sn–S"}, {"frequency_cm-1": 325, "symmetry": "A′ (⊥ b)", "relative_intensity": 34, "raman_active": true, "kinetic_energy": "S 94%", "motion": "stretches Sn–S"}, {"frequency_cm-1": 337, "symmetry": "A′ (⊥ b)", "relative_intensity": 85, "raman_active": true, "kinetic_energy": "S 80%, Sn 19%", "motion": "stretches Sn–S"}], "all_absorbing_lines_cm-1": [27, 31, 40, 53, 60, 63, 109, 126, 130, 146, 172, 211, 215, 225, 249, 258, 261, 269, 323, 325, 337], "their_relative_intensities": [0, 0, 0, 0, 0, 0, 7, 12, 9, 13, 34, 67, 35, 5, 45, 69, 4, 16, 100, 34, 85]}, "structure": {"cell": {"a": 8.213, "b": 8.09, "c": 7.253, "beta": 124.15}, "sites": [["Ag", "4b", 0, 0.2294, 0], ["Cd", "2a", 0.4847, 0, 0.4809], ["Sn", "2a", 0.9853, 0, 0.4857], ["Se", "2a", 0.3577, 0, 0.7452], ["S", "2a", 0.8602, 0, 0.718], ["S", "4b", 0.3681, 0.2611, 0.2418]], "relaxed_in": "r²SCAN+rVV10", "starting_structure": "a calculated one from the Open Quantum Materials Database"}, "ground_state": {"method": "r²SCAN+rVV10", "program": "dft", "energy_above_hull_meV_per_atom": 23, "magnetic_order": "none"}, "notes_on_the_results": {"notes": ["The second strongest line, at 337 cm⁻¹, is 85% as strong as the strongest, so a small error could make them change places.", "The Born charges, as means over directions and each element's atoms, are 1.16 for Ag, 2.30 for Cd, 3.07 for Sn, −1.71 for Se and −1.99 for S."]}, "run_times": {"this_property": ["r²SCAN+rVV10 finite-difference Γ-point phonons with their ground state (8 atoms, 180 k-points): 14 min on 16 vCPUs (Intel Xeon).", "r²SCAN DFPT permittivity and Born charges with their ground state (8 atoms, 180 k-points, 1,568-point k-mesh for the field's response in a reduced basis): 14 min on 16 vCPUs (Intel Xeon).", "Together these used 7.4 vCPU-hours."]}}